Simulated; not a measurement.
{"formula": "Cs2Ce2HfSe6", "space_group": "C2/m", "property": "Bader charges", "method": {"name": "r²SCAN+rVV10, with Bader's analysis of the density", "program": "our DFT code", "known_error": "In our tests on over 100 crystals, our DFT code's and VASP's mean charges of an element differed by 0.01 e in the median, and by about 0.3 e at most, in perchlorates, where our DFT code's match a calculation with all the electrons."}, "notes": ["A Bader charge is not an oxidation state: in a salt it's usually smaller, and in an alloy it also counts how the atoms share the space.", "Our own script averages the atoms' charges, and gives any maximum of the density on a bond between two like atoms of a non-metal or metalloid to those atoms.", "The values leave out spin–orbit coupling.", "The remaining notes are on the crystal's structure and ground state.", "r²SCAN leaves the 4f electron of trivalent Ce at the Fermi level, which can make an insulator a metal. A partly filled 4f shell has several states in r²SCAN, and a calculation can end in one that is up to 0.1 eV per atom above the lowest.", "Beside the open 4f shell of trivalent Ce, Eu or Yb, the gap in r²SCAN+rVV10 usually opens at the 4f levels, and was 4 to 8 times too narrow in our tests on five oxides.", "r²SCAN+rVV10 can choose the wrong magnetic order, or give one to a crystal that really has none."], "caution": "The crystal's structure or ground state is in some doubt; see the notes after the results.", "values": {"mean_charges_e": {"Cs": 0.8, "Ce": 1.8, "Hf": 2.14, "Se": -1.22}, "mean_basin_volumes_Å3": {"Cs": 38.8, "Ce": 21.4, "Hf": 13.6, "Se": 38.4}}, "structure": {"cell": {"a": 7.307, "b": 12.523, "c": 8.801, "beta": 106.82}, "sites": [["Cs", "4g", 0, 0.1732, 0], ["Ce", "4h", 0, 0.3334, 0.5], ["Hf", "2c", 0, 0, 0.5], ["Se", "4i", 0.2395, 0, 0.3167], ["Se", "8j", 0.2181, 0.1524, 0.6847]], "relaxed_in": "r²SCAN+rVV10", "starting_structure": "a calculated one from the Alexandria database"}, "ground_state": {"method": "r²SCAN+rVV10", "program": "our DFT code", "energy_above_hull_meV_per_atom": 23, "magnetic_order": "antiferromagnetic", "kind_of_order_is_decided_in_this_method": false}, "notes_on_the_results": {"notes": ["The basins leave out 5% of the cell, where the density is under 0.001 electrons per bohr³.", "The remaining notes are on the crystal's structure and ground state.", "The magnetic order is undecided, since the lowest states are too close to rank with confidence.", "The gap depends on the order: in r²SCAN+rVV10 and on the same k-points, another state, with a net moment of 2.0 μB per formula unit, has a gap that is 0.10 eV narrower."]}, "run_times": {"this_property": ["Our DFT code, r²SCAN+rVV10 single point with Bader charges (11 atoms, 100 k-points, spin-polarised): 1.8 min on 16 vCPUs (Intel Xeon)."]}}